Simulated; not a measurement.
{"formula": "TiTaWRu", "space_group": "P4mm", "property": "electric field gradients and quadrupole couplings", "method": {"name": "r²SCAN", "program": "dft", "known_error": "In our tests on 74 crystals, 83 quadrupole couplings of various elements lay typically 10% from the measured ones, and within 25% four times in five, though small ones can be far off."}, "notes": ["The gradients are for atoms at rest. Vzz is the tensor's principal value of largest size. A coupling is the size of eQVzz/h, for the isotope's tabulated quadrupole moment Q (Stone, IAEA, INDC(NDS)-0833, 2021).", "Spin–orbit coupling is left out, which can move the gradients at and beside Ta and W. In our tests it moved some heavy elements' by next to nothing, and Bi's in Bi₂Se₃ by over half.", "We haven't compared a gradient at W with measurement, so the known error doesn't cover it."], "caution": "Some of these results are doubtful; see the notes after them.", "values": {"sites": {"Ti": {"Vzz_1e21_V_per_m2": 0.02}, "Ta": {"Vzz_1e21_V_per_m2": null}, "W": {"Vzz_1e21_V_per_m2": 16.3, "asymmetry": 0.0}, "Ru": {"Vzz_1e21_V_per_m2": -5.06, "asymmetry": 0.0, "isotope": "101Ru", "quadrupole_coupling_size_MHz": 56.2, "highest_NQR_line_MHz": 16.9}}}, "structure": {"cell": {"a": 3.149, "c": 6.347}, "sites": [["Ti", "1a", 0, 0, 0], ["Ta", "1a", 0, 0, 0.4942], ["W", "1b", 0.5, 0.5, 0.7519], ["Ru", "1b", 0.5, 0.5, 0.2462]], "relaxed_in": "r²SCAN", "starting_structure": "a calculated one from the Alexandria database"}, "ground_state": {"method": "r²SCAN", "program": "dft", "energy_above_hull_meV_per_atom": 99, "magnetic_order": "none"}, "notes_on_the_results": {"notes": ["In 10²¹ V/m², Vzz comes out as +0.06 (asymmetry 0.00) at Ta. That isn't given as a value, since it changes much with the k-points.", "At Ti, a coarser mesh of k-points changes the gradient by 32%.", "At W and Ru, a coarser mesh of k-points may change the gradient by up to a quarter, or by 0.04 × 10²¹ V/m² where it is small.", "At Ti the asymmetry comes out as 0.00, with Vzz along c, and 49Ti's coupling and highest NQR line as 0.106 and 0.023 MHz. Only Vzz is given as a value, and it shows only that the gradient is near zero, since in a metal so small a one may be mostly the k-mesh's noise."]}, "run_times": {"this_property": ["r²SCAN single point with electric field gradients (4 atoms, 15,552 k-points): 19 s on 16 vCPUs (AMD EPYC).", "r²SCAN single point with electric field gradients (4 atoms, 5,832 k-points): 55 s on 4 vCPUs (Intel Xeon).", "Together these used 8.7 vCPU-minutes."]}}